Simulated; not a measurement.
{"formula": "Sr3PtGa10O20", "space_group": "C2/m", "property": "band gap", "method": {"name": "HSE06, without phonons or spin–orbit coupling, but for the values that name the coupling", "program": "dft", "known_error": "We have no test on such crystals, and in our tests on nine compounds of Pd, Pt or Ir without moments, none an oxide, fluoride or chloride, HSE06 missed the measured gap by 0.3 eV on average, either way."}, "notes": ["If this gap lies between the filled and the empty d levels of Pt, excitations within that shell can absorb light far below it.", "The change that spin–orbit coupling makes to the gap is from HSE06 made self-consistent with it.", "Coordinates of k are in the reciprocal axes of the conventional cell."], "values": {"band_gap_eV": 3.78, "gap_type": "indirect", "valence_top_at": "zone-boundary point k = (1, 0, −0.5)", "conduction_bottom_at": "Γ", "least_direct_gap_eV": 4.11, "least_direct_gap_at": "Γ", "band_gap_with_spin_orbit_eV": 3.72, "least_direct_gap_with_spin_orbit_eV": 3.91}, "structure": {"cell": {"a": 15.5, "b": 11.626, "c": 5.178, "beta": 108.96}, "sites": [["Sr", "2a", 0, 0, 0], ["Sr", "4i", 0.2746, 0, 0.2929], ["Pt", "2b", 0, 0.5, 0], ["Ga", "4h", 0, 0.3664, 0.5], ["Ga", "8j", 0.1386, 0.283, 0.1673], ["Ga", "8j", 0.1424, 0.136, 0.6543], ["O", "4i", 0.0946, 0, 0.4933], ["O", "4i", 0.4327, 0, 0.5993], ["O", "8j", 0.0756, 0.3813, 0.8865], ["O", "8j", 0.08, 0.2522, 0.4223], ["O", "8j", 0.1409, 0.1404, 0.009], ["O", "8j", 0.2406, 0.3627, 0.3498]], "relaxed_in": "r²SCAN", "starting_structure": "a guess, made by putting other elements into another crystal's structure, and relaxing or resizing it with learned potentials"}, "ground_state": {"method": "r²SCAN", "program": "dft", "energy_above_hull_meV_per_atom": 0, "band_gap_eV": 2.57, "band_gap_with_spin_orbit_eV": 2.5, "magnetic_order": "none"}, "run_times": {"this_property": ["HSE06 single point with band energies, 2 runs (34 atoms, bands at 1 k-point): 27 s (12 k-points) and 39 s (24 k-points) on 16 vCPUs (AMD EPYC).", "HSE06+SOC single point with band energies (34 atoms, 12 k-points, bands at 1 k-point): 2.0 min on 32 vCPUs (AMD EPYC).", "Together these used 83 vCPU-minutes."]}}